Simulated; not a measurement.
{"material": "Pm-3m LaB₆(111) on Pnnm PtGe₂(010)", "family": "joints between two conductors", "design": {"substrate": "PtGe2", "film": "LaB6", "fit": 1}, "method": "One abrupt interface between two stoichiometric slabs in vacuum, at 0 K, with the film strained to the substrate. Indices are on the axes of each space group's standard setting. Each crystal was relaxed beforehand in r²SCAN+rVV10 in VASP. The learned potential PET-MAD ranked its faces and endings, and with D3 chose the arrangement, and but for magnetic metals and some other magnets set the film's thinning and inner displacements and each slab's far face, which DFT holds as they are. r²SCAN+rVV10 in our DFT code (PAW, 480 eV, dipole correction) relaxed up to 6 Å on each side of the interface, and the same atoms of each slab alone, for up to three pairs of endings. The values are those of the pair with the highest work of separation less the cost of its two cuts, which is the potential's less what the bare slabs gain in DFT.", "check_against_measurements": {"summary": "The works were compared with published values for 30 pairs. The 6 pairs of solid elements, whose values rest on estimated surface energies, were 0.27 J/m² off (root mean square), but the 24 of a metal on a carbide, nitride or boride, mostly measured as liquid drops and then raised by 28% (the median by which the solid metals' calculated surface energies exceed their liquids' measured surface tensions), were 1.3 J/m² too high on average, and their differences hardly beat predicting none (1.15 against 1.26 J/m²). The work functions of 41 faces, nearly all of elements, were 0.31 eV off, and 0.11 eV too low on average. Works between other compounds, and the distance, are unchecked. About a fifth of the library was added after this comparison: most of its magnets, ordered alloys and semimetals, every crystal of over 24 atoms, and those with Pr, Nd or a noble gas.", "properties": {"work of separation": {"bar": "missed, with an error in a change of 1.18 J/m², against a bar of 0.45 and 1.44 for predicting no change", "least_change_taken_as_resolved": "1.45 J/m²"}, "contact potential": {"bar": "missed, with an error in a change of 0.41 eV, against a bar of 0.30 and 0.82 for predicting no change", "least_change_taken_as_resolved": "0.45 eV"}}}, "warnings": ["Nothing tests how far the two crystals would react in time, or whether this interface could be grown. Other faces, endings or oxygen contents can give very different values."], "substrate": {"formula": "PtGe2", "space_group": "Pnnm", "lattice_lengths_A": [5.759, 6.216, 2.939], "face": "(010)", "cells_in_the_ending": 1, "outer_planes_before_relaxing": "Ge, Pt at 0.8 Å, Ge at 1.6 Å", "on_the_relaxed_bare_face": "each element's outermost atom lies at a depth of 0.0 Å for Ge and 0.9 Å for Pt", "bare_work_function_eV": 4.72}, "film": {"formula": "LaB6", "space_group": "Pm-3m", "lattice_lengths_A": [4.148, 4.148, 4.148], "face": "(111)", "cells_in_the_ending": 1, "outer_planes_before_relaxing": "B₃, La at 0.5 Å, B₃ at 1.0 Å, B₃ at 2.4 Å", "on_the_relaxed_bare_face": "each element's outermost atom lies at a depth of 0.0 Å for B and 0.4 Å for La", "note": "The lattice lengths are the unstrained crystal's, and the bare levels the strained film's.", "bare_work_function_eV": 3.89}, "fit": "4 cells of LaB₆(111) on 7 of PtGe₂(010), with [10-1] along [100], in 118.5 Å² and 224 atoms; the film is strained by +1.2% and −1.8% in the plane and +0.2% along its normal", "values": {"work_of_separation_J_per_m2": 1.43, "shortest_distance_across_A": 2.05, "contact_potential_eV": -0.83}, "standard_errors": {}, "definitions": {"work_of_separation_J_per_m2": "The energy to part the interface into two relaxed slabs, with the film still strained.", "shortest_distance_across_A": "The shortest distance between an atom of the substrate and one of the film.", "contact_potential_eV": "The film's work function less the substrate's, on the bare faces that join."}, "search": ["the learned potential PET-MAD, with D3's dispersion, relaxed 32 placings, and has a work of separation of 1.37 J/m² for this one", "PtGe₂ ends, before relaxing and in one cell of its face, in Ge, Pt at 0.8 Å, Ge at 1.6 Å", "LaB₆ ends, before relaxing and in one cell of its face, in B₃, La at 0.5 Å, B₃ at 1.0 Å, B₃ at 2.4 Å"], "other_endings": [], "bonding": "shortest distance across 2.05 Å (B–Ge, the film's atom first); contacts within 1.17 times their covalent radii and 0.7 Å of both atoms' shortest: B–Ge 5.9 per nm² at 2.05–2.31 Å, B–Pt 3.4 per nm² at 2.39–2.57 Å, La–Ge 1.7 per nm² at 2.91–3.52 Å, La–Pt 1.7 per nm² at 3.20–3.46 Å", "structure": {"cell_A": [[0.0, 5.759, 0.0], [-20.57, 0.0, 0.0], [0.0, 0.0, 36.0]], "symbols": "Ge Pt Ge Ge Pt Ge Ge Pt Ge Ge Pt Ge Ge Pt Ge Ge Pt Ge Ge Pt Ge Ge Pt Ge Ge Pt Ge Ge Pt Ge Ge Pt Ge Ge Pt Ge Ge Pt Ge Ge Pt Ge Ge Pt Ge Ge Pt Ge Ge Pt Ge Ge Pt Ge Ge Pt Ge Ge Pt Ge Ge Pt Ge Ge Pt Ge Ge Pt Ge Ge Pt Ge Ge Pt Ge Ge Pt Ge Ge Pt Ge Ge Pt Ge B B B La B B B B B B La B B B B B B La B B B B B B La B B B B B B La B B B B B B La B B B B B B La B B B B B B La B B B B B B La B B B B B B La B B B B B B La B B B B B B La B B B B B B La B B B B B B La B B B B B B La B B B B B B La B B B B B B La B B B B B B La B B B B B B La B B B B B B La B B B", "substrate_atoms": 84, "positions_from_the_learned_potential_A": [[-17.63, 4.78, 6.5], [-16.16, 2.92, 7.37], [-17.62, 0.99, 8.06], [-16.16, 3.84, 9.64], [-17.63, 0.01, 10.39], [-16.16, 1.9, 11.21], [-17.64, 4.83, 12.7], [-16.17, 2.94, 13.49], [-17.59, 0.98, 14.31], [-16.25, 4.0, 15.79], [-17.69, 0.2, 16.72], [-16.12, 2.09, 17.31], [-14.69, 4.78, 6.5], [-13.22, 2.92, 7.37], [-14.69, 0.99, 8.06], [-13.22, 3.84, 9.64], [-14.69, 0.01, 10.39], [-13.22, 1.9, 11.21], [-14.7, 4.84, 12.7], [-13.27, 2.9, 13.46], [-14.74, 0.98, 14.33], [-13.34, 3.99, 15.66], [-14.79, 0.03, 16.72], [-13.44, 2.24, 17.27], [-11.75, 4.78, 6.5], [-10.28, 2.92, 7.37], [-11.75, 0.99, 8.06], [-10.28, 3.84, 9.64], [-11.75, 0.01, 10.39], [-10.28, 1.9, 11.21], [-11.75, 4.77, 12.67], [-10.29, 2.9, 13.51], [-11.78, 0.98, 14.18], [-10.48, 3.96, 15.76], [-12.0, 0.15, 16.47], [-10.57, 1.99, 17.28], [-8.81, 4.78, 6.5], [-7.34, 2.92, 7.37], [-8.81, 0.99, 8.06], [-7.34, 3.84, 9.64], [-8.81, 0.01, 10.39], [-7.34, 1.9, 11.21], [-8.79, 4.82, 12.77], [-7.35, 2.87, 13.63], [-8.84, 0.95, 14.45], [-7.36, 3.95, 16.0], [-9.14, 5.68, 16.84], [-7.27, 1.52, 17.22], [-5.87, 4.78, 6.5], [-4.41, 2.92, 7.37], [-5.87, 0.99, 8.06], [-4.4, 3.84, 9.64], [-5.87, 0.01, 10.39], [-4.4, 1.9, 11.21], [-5.9, 4.78, 12.73], [-4.4, 2.87, 13.47], [-5.85, 0.92, 14.36], [-4.19, 3.82, 15.72], [-5.54, 5.59, 16.7], [-4.32, 1.96, 17.27], [-2.94, 4.78, 6.5], [-1.47, 2.92, 7.37], [-2.93, 0.99, 8.06], [-1.46, 3.84, 9.64], [-2.94, 0.01, 10.39], [-1.47, 1.9, 11.21], [-2.93, 4.77, 12.68], [-1.45, 2.86, 13.5], [-2.92, 0.94, 14.25], [-1.42, 3.86, 15.79], [-2.76, 0.06, 16.59], [-1.24, 1.95, 17.33], [-20.57, 4.78, 6.5], [-19.1, 2.92, 7.37], [-20.56, 0.99, 8.06], [-19.1, 3.84, 9.64], [-20.57, 0.01, 10.39], [-19.1, 1.9, 11.21], [-0.01, 4.77, 12.67], [-19.07, 2.89, 13.48], [-20.54, 0.93, 14.21], [-18.97, 3.98, 15.72], [-20.51, 5.71, 16.49], [-19.21, 2.07, 17.22], [-2.24, 0.07, 29.5], [-19.06, 3.75, 29.5], [-2.23, 1.67, 29.5], [-19.82, 0.87, 29.08], [-1.46, 4.6, 28.76], [-20.54, 3.75, 28.77], [-1.46, 2.89, 28.76], [-0.45, 2.89, 27.28], [-1.96, 3.75, 27.27], [-0.45, 4.61, 27.28], [-2.65, 0.87, 26.73], [-20.3, 1.75, 26.3], [-18.77, 0.87, 26.31], [-20.3, 0.0, 26.3], [-19.3, 0.02, 24.85], [-0.23, 0.86, 24.85], [-19.27, 1.74, 24.86], [-0.93, 3.76, 24.38], [-18.56, 4.63, 23.86], [-1.62, 0.88, 23.89], [-18.57, 2.89, 23.87], [-2.12, 0.02, 22.47], [-19.07, 3.76, 22.44], [-2.13, 1.76, 22.47], [-19.75, 0.87, 21.84], [-1.38, 4.64, 21.49], [-20.45, 3.77, 21.49], [-1.41, 2.9, 21.49], [-0.37, 2.89, 20.07], [-1.91, 3.78, 20.02], [-0.38, 4.61, 19.99], [-2.64, 0.84, 19.75], [-20.35, 1.71, 19.04], [-18.7, 0.74, 18.96], [-20.22, 5.76, 19.04], [-17.67, 2.95, 29.5], [-13.92, 0.87, 29.5], [-17.66, 4.55, 29.5], [-14.67, 3.75, 29.08], [-16.89, 1.72, 28.76], [-15.39, 0.87, 28.77], [-16.89, 0.02, 28.76], [-15.88, 0.01, 27.28], [-17.39, 0.87, 27.27], [-15.88, 1.73, 27.28], [-18.07, 3.75, 26.73], [-15.16, 4.63, 26.3], [-13.63, 3.75, 26.31], [-15.16, 2.88, 26.3], [-14.15, 2.9, 24.85], [-15.66, 3.74, 24.85], [-14.13, 4.62, 24.86], [-16.36, 0.88, 24.38], [-13.44, 1.75, 23.89], [-17.04, 3.75, 23.87], [-13.43, 0.01, 23.88], [-17.56, 2.87, 22.44], [-13.95, 0.88, 22.45], [-17.54, 4.61, 22.43], [-14.62, 3.73, 21.82], [-16.86, 1.71, 21.46], [-15.32, 0.86, 21.47], [-16.82, 5.73, 21.43], [-15.77, 0.02, 19.97], [-17.35, 0.86, 20.0], [-15.85, 1.76, 20.04], [-17.99, 3.83, 19.53], [-14.98, 4.67, 18.91], [-13.61, 3.64, 19.11], [-15.21, 2.96, 19.08], [-12.52, 0.07, 29.5], [-8.78, 3.75, 29.5], [-12.52, 1.67, 29.5], [-9.53, 0.87, 29.08], [-11.75, 4.6, 28.76], [-10.25, 3.75, 28.77], [-11.75, 2.89, 28.76], [-10.73, 2.89, 27.28], [-12.25, 3.75, 27.27], [-10.74, 4.61, 27.28], [-12.93, 0.87, 26.73], [-10.02, 1.75, 26.3], [-8.49, 0.87, 26.31], [-10.02, 0.0, 26.3], [-9.01, 0.02, 24.85], [-10.52, 0.86, 24.85], [-8.99, 1.74, 24.86], [-11.22, 3.76, 24.38], [-8.28, 4.63, 23.87], [-11.91, 0.88, 23.89], [-8.29, 2.89, 23.87], [-12.41, 0.02, 22.46], [-8.8, 3.77, 22.44], [-12.41, 1.76, 22.48], [-9.44, 0.88, 21.83], [-11.7, 4.64, 21.48], [-10.18, 3.8, 21.5], [-11.7, 2.91, 21.52], [-10.67, 2.88, 20.12], [-12.2, 3.72, 20.02], [-10.67, 4.6, 19.99], [-12.86, 0.73, 19.71], [-9.96, 1.73, 19.21], [-8.46, 0.93, 19.01], [-9.92, 0.0, 19.02], [-7.38, 2.95, 29.5], [-3.64, 0.87, 29.5], [-7.38, 4.55, 29.5], [-4.39, 3.75, 29.08], [-6.6, 1.72, 28.76], [-5.11, 0.87, 28.77], [-6.6, 0.02, 28.76], [-5.59, 0.01, 27.28], [-7.1, 0.87, 27.27], [-5.59, 1.73, 27.28], [-7.79, 3.75, 26.73], [-4.88, 4.63, 26.3], [-3.35, 3.75, 26.31], [-4.88, 2.88, 26.3], [-3.87, 2.9, 24.85], [-5.38, 3.74, 24.85], [-3.84, 4.62, 24.86], [-6.08, 0.88, 24.38], [-3.15, 1.75, 23.88], [-6.76, 3.75, 23.86], [-3.14, 0.01, 23.88], [-7.28, 2.89, 22.43], [-3.66, 0.88, 22.46], [-7.27, 4.62, 22.42], [-4.36, 3.75, 21.88], [-6.58, 1.74, 21.43], [-5.05, 0.87, 21.47], [-6.55, 5.76, 21.43], [-5.52, 0.03, 19.96], [-7.04, 0.89, 19.96], [-5.52, 1.78, 20.03], [-7.66, 3.85, 19.35], [-4.81, 4.65, 18.92], [-3.35, 3.86, 19.22], [-4.74, 2.93, 19.1]], "relaxed_positions_A": [[-17.63, 4.78, 6.5], [-16.16, 2.92, 7.37], [-17.62, 0.99, 8.06], [-16.16, 3.84, 9.64], [-17.63, 0.01, 10.39], [-16.16, 1.9, 11.21], [-17.63, 4.84, 12.72], [-16.16, 2.93, 13.49], [-17.61, 1.0, 14.3], [-16.22, 4.02, 15.78], [-17.65, 0.22, 16.71], [-16.09, 2.1, 17.26], [-14.69, 4.78, 6.5], [-13.22, 2.92, 7.37], [-14.69, 0.99, 8.06], [-13.22, 3.84, 9.64], [-14.69, 0.01, 10.39], [-13.22, 1.9, 11.21], [-14.71, 4.86, 12.71], [-13.28, 2.93, 13.45], [-14.73, 1.0, 14.32], [-13.35, 4.01, 15.66], [-14.75, 0.07, 16.71], [-13.4, 2.21, 17.19], [-11.75, 4.78, 6.5], [-10.28, 2.92, 7.37], [-11.75, 0.99, 8.06], [-10.28, 3.84, 9.64], [-11.75, 0.01, 10.39], [-10.28, 1.9, 11.21], [-11.74, 4.77, 12.69], [-10.27, 2.9, 13.5], [-11.79, 1.01, 14.16], [-10.4, 3.94, 15.76], [-11.92, 0.1, 16.45], [-10.53, 1.98, 17.24], [-8.81, 4.78, 6.5], [-7.34, 2.92, 7.37], [-8.81, 0.99, 8.06], [-7.34, 3.84, 9.64], [-8.81, 0.01, 10.39], [-7.34, 1.9, 11.21], [-8.78, 4.82, 12.75], [-7.35, 2.87, 13.59], [-8.84, 0.96, 14.39], [-7.36, 3.96, 15.92], [-9.05, 5.73, 16.77], [-7.29, 1.68, 17.15], [-5.87, 4.78, 6.5], [-4.41, 2.92, 7.37], [-5.87, 0.99, 8.06], [-4.4, 3.84, 9.64], [-5.87, 0.01, 10.39], [-4.4, 1.9, 11.21], [-5.89, 4.79, 12.73], [-4.4, 2.9, 13.45], [-5.84, 0.96, 14.29], [-4.27, 3.86, 15.7], [-5.63, 5.67, 16.59], [-4.41, 1.98, 17.23], [-2.94, 4.78, 6.5], [-1.47, 2.92, 7.37], [-2.93, 0.99, 8.06], [-1.46, 3.84, 9.64], [-2.94, 0.01, 10.39], [-1.47, 1.9, 11.21], [-2.92, 4.8, 12.71], [-1.46, 2.87, 13.51], [-2.94, 0.97, 14.27], [-1.43, 3.88, 15.81], [-2.85, 0.07, 16.62], [-1.24, 1.96, 17.28], [-20.57, 4.78, 6.5], [-19.1, 2.92, 7.37], [-20.56, 0.99, 8.06], [-19.1, 3.84, 9.64], [-20.57, 0.01, 10.39], [-19.1, 1.9, 11.21], [-0.0, 4.77, 12.69], [-19.06, 2.91, 13.48], [-20.54, 0.97, 14.19], [-18.98, 3.99, 15.73], [-20.53, 5.73, 16.46], [-19.21, 2.05, 17.17], [-2.25, 0.1, 29.48], [-19.08, 3.79, 29.48], [-2.25, 1.71, 29.48], [-19.83, 0.9, 29.07], [-1.47, 4.64, 28.74], [-20.55, 3.79, 28.75], [-1.47, 2.93, 28.74], [-0.46, 2.93, 27.27], [-1.97, 3.79, 27.26], [-0.46, 4.65, 27.27], [-2.66, 0.9, 26.71], [-20.32, 1.78, 26.28], [-18.79, 0.91, 26.29], [-20.32, 0.04, 26.29], [-19.31, 0.05, 24.83], [-0.25, 0.89, 24.84], [-19.28, 1.78, 24.84], [-0.94, 3.79, 24.36], [-18.57, 4.67, 23.86], [-1.62, 0.91, 23.89], [-18.58, 2.92, 23.86], [-2.13, 0.04, 22.46], [-19.08, 3.79, 22.43], [-2.13, 1.79, 22.46], [-19.76, 0.91, 21.9], [-1.39, 4.67, 21.48], [-20.45, 3.81, 21.49], [-1.41, 2.92, 21.47], [-0.37, 2.92, 20.06], [-1.91, 3.82, 20.03], [-0.38, 4.66, 20.01], [-2.65, 0.87, 19.71], [-20.33, 1.74, 19.05], [-18.71, 0.78, 18.98], [-20.2, 5.8, 19.07], [-17.68, 2.98, 29.48], [-13.93, 0.91, 29.48], [-17.67, 4.59, 29.48], [-14.69, 3.78, 29.07], [-16.9, 1.76, 28.74], [-15.41, 0.91, 28.75], [-16.9, 0.05, 28.74], [-15.89, 0.05, 27.27], [-17.4, 0.91, 27.26], [-15.89, 1.77, 27.27], [-18.09, 3.78, 26.71], [-15.17, 4.66, 26.28], [-13.64, 3.79, 26.29], [-15.17, 2.92, 26.29], [-14.17, 2.93, 24.83], [-15.67, 3.77, 24.84], [-14.14, 4.66, 24.84], [-16.37, 0.91, 24.36], [-13.45, 1.78, 23.88], [-17.04, 3.79, 23.87], [-13.44, 0.04, 23.87], [-17.56, 2.9, 22.44], [-13.95, 0.91, 22.44], [-17.55, 4.65, 22.42], [-14.65, 3.78, 21.88], [-16.86, 1.76, 21.46], [-15.32, 0.91, 21.48], [-16.83, 5.77, 21.43], [-15.77, 0.05, 19.98], [-17.35, 0.9, 19.99], [-15.83, 1.8, 20.03], [-18.02, 3.85, 19.51], [-14.99, 4.71, 18.94], [-13.62, 3.7, 19.1], [-15.21, 3.01, 19.06], [-12.54, 0.1, 29.48], [-8.79, 3.79, 29.48], [-12.53, 1.71, 29.48], [-9.54, 0.9, 29.07], [-11.76, 4.64, 28.74], [-10.26, 3.79, 28.75], [-11.76, 2.93, 28.74], [-10.75, 2.93, 27.27], [-12.26, 3.79, 27.26], [-10.75, 4.65, 27.27], [-12.94, 0.9, 26.71], [-10.03, 1.78, 26.28], [-8.5, 0.91, 26.29], [-10.03, 0.04, 26.29], [-9.02, 0.05, 24.83], [-10.53, 0.89, 24.84], [-9.0, 1.78, 24.84], [-11.23, 3.79, 24.36], [-8.29, 4.67, 23.86], [-11.91, 0.91, 23.89], [-8.3, 2.92, 23.86], [-12.41, 0.05, 22.44], [-8.8, 3.81, 22.43], [-12.42, 1.8, 22.46], [-9.47, 0.93, 21.88], [-11.7, 4.68, 21.45], [-10.17, 3.83, 21.49], [-11.7, 2.94, 21.49], [-10.66, 2.89, 20.11], [-12.2, 3.75, 20.01], [-10.66, 4.64, 19.97], [-12.92, 0.81, 19.69], [-9.94, 1.76, 19.19], [-8.42, 0.96, 18.98], [-9.88, 0.04, 19.01], [-7.39, 2.98, 29.48], [-3.65, 0.91, 29.48], [-7.39, 4.59, 29.48], [-4.4, 3.78, 29.07], [-6.62, 1.76, 28.74], [-5.12, 0.91, 28.75], [-6.62, 0.05, 28.74], [-5.6, 0.05, 27.27], [-7.12, 0.91, 27.26], [-5.6, 1.77, 27.27], [-7.8, 3.78, 26.71], [-4.89, 4.66, 26.28], [-3.36, 3.79, 26.29], [-4.89, 2.92, 26.29], [-3.88, 2.93, 24.83], [-5.39, 3.77, 24.84], [-3.85, 4.66, 24.84], [-6.09, 0.91, 24.36], [-3.16, 1.79, 23.88], [-6.76, 3.79, 23.87], [-3.15, 0.04, 23.88], [-7.28, 2.91, 22.42], [-3.67, 0.91, 22.45], [-7.27, 4.66, 22.42], [-4.36, 3.77, 21.93], [-6.58, 1.78, 21.43], [-5.04, 0.9, 21.48], [-6.54, 5.78, 21.43], [-5.52, 0.06, 19.96], [-7.04, 0.92, 19.97], [-5.51, 1.81, 20.04], [-7.71, 3.86, 19.42], [-4.79, 4.68, 18.95], [-3.34, 3.9, 19.2], [-4.74, 2.94, 19.07]], "largest_force_eV_per_A": 0.037}, "run_times": ["structure search with the learned potential PET-MAD and D3 (224 atoms): 605 s on 16 vCPUs (AMD EPYC).", "r²SCAN+rVV10 relaxation of a slab in our DFT code, 3 runs (84 to 224 atoms): 126 to 1,261 s each on 16 vCPUs (AMD EPYC).", "r²SCAN+rVV10 single point of a slab in our DFT code, 3 runs (84 to 224 atoms): 77 to 520 s each on 16 vCPUs (AMD EPYC, Intel Xeon)."]}